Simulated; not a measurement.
{"formula": "Na2GeO3", "space_group": "Cmc2_1", "property": "orbital make-up of the electronic states", "method": {"name": "r²SCAN, with Löwdin's projections of the states", "program": "our DFT code", "known_error": "In our tests on 61 crystals, our DFT code and VASP agreed within 0.05 eV on a centre and 1 point on a share nine times in ten, but another choice of orbitals often changes a share by 10 to 60% of itself, and typically moves a centre by 0.1 eV, or by 0.3 for an early metal's d and 0.7 for a metal's p."}, "notes": ["Our DFT code projects the states on free atoms' orbitals, made orthogonal by Löwdin's method, and our own script averages over energy, so counts and shares are approximate.", "A shell's centre is the mean energy of the middle 80% of its filled states, over all its element's atoms, and its marks are the means around their 10% and 90% points. Its count includes its share of the bonds, so a formally empty shell has one too.", "What a shell has below the lowest energy that is counted, as in the 2s bands of N, O and F, is left out, so its count can be short.", "Energies are from the valence-band top, and states are counted down to −12 eV, or −17 for Ge 4s. A shell may have gaps between its marks, so its centre is a mean and needn't be a level. Weight in a distant band can pull a mark far out, and the centre too.", "The shares of the highest filled and the lowest empty state are means over any states that are degenerate with them. Those within 0.3 eV can differ, since a flatter band nearby can outweigh that state.", "The remaining notes are on the crystal's structure and ground state.", "The gap in r²SCAN is typically 20 to 30% too narrow, by our tests."], "caution": "Some of these results are doubtful; see the notes after them.", "structure": {"cell": {"a": 10.85, "b": 6.219, "c": 4.888}, "sites": [["Na", "8b", 0.1676, 0.161, 0], ["Ge", "4a", 0, 0.3358, 0.4626], ["O", "4a", 0, 0.3946, 0.0975], ["O", "8b", 0.1367, 0.2039, 0.5235]], "relaxed_in": "r²SCAN", "starting_structure": "a measured one from the Crystallography Open Database"}, "values": {"filled_shells": {"Ge 4s": {"electrons_per_atom": 0.6, "centre_eV": -6.56, "lower_mark_eV": -11.6, "upper_mark_eV": -4.1}, "Ge 4p": {"electrons_per_atom": 1.0, "centre_eV": -3.34, "lower_mark_eV": -5.6, "upper_mark_eV": -1.5}, "O 2p": {"electrons_per_atom": 5.1, "centre_eV": -1.63, "lower_mark_eV": -4.7, "upper_mark_eV": -0.3}}, "shares_within_0.3_eV_of_the_valence_band_top_percent": {"O 2p": 98, "the rest": 2}, "shares_within_0.3_eV_of_the_conduction_band_bottom_percent": {"Ge 4s": 11, "O 2p": 10, "the rest": 79}, "shares_of_the_highest_filled_state_percent": {"O 2p": 99, "the rest": 1}, "shares_of_the_lowest_empty_state_percent": {"Ge 4s": 10, "O 2p": 7, "the rest": 82}}, "ground_state": {"method": "r²SCAN", "program": "our DFT code", "energy_above_hull_meV_per_atom": 0, "magnetic_order": "none"}, "notes_on_the_results": {"notes": ["The rest of the states lies in shells that aren't named, such as most elements' outer s, or in no orbital, as between the atoms. At the conduction-band bottom it is so large that the named shells are a poor description. Most metals' empty p shells aren't projected on, so their neighbours' counts and shares take in part of that weight."]}, "run_times": {"this_property": ["Our DFT code, r²SCAN single point with density of states (12 atoms, 5×5×5 k-mesh, 1,452-point k-mesh for the density of states): 22 s on 16 vCPUs (AMD EPYC)."]}}